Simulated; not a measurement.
{"formula": "LiPtGa2", "space_group": "Fm-3m", "property": "Bader charges", "method": {"name": "r²SCAN, with Bader's analysis of the density", "program": "our DFT code", "known_error": "In our tests on over 100 crystals, our DFT code's and VASP's mean charges of an element differed by 0.01 e in the median, and by about 0.3 e at most, in perchlorates, where our DFT code's match a calculation with all the electrons."}, "notes": ["A Bader charge is not an oxidation state: in a salt it's usually smaller, and in an alloy it also counts how the atoms share the space.", "Our own script averages the atoms' charges, and gives any maximum of the density on a bond between two like atoms of a non-metal or metalloid to those atoms.", "Electrons between the atoms, as in an electride, count as an atom's unless the density has a maximum there.", "The values leave out spin–orbit coupling."], "values": {"mean_charges_e": {"Li": 0.86, "Pt": -1.57, "Ga": 0.36}, "mean_basin_volumes_Å3": {"Li": 3.2, "Pt": 24.0, "Ga": 14.8}}, "structure": {"cell": {"a": 6.103}, "sites": [["Li", "4a", 0, 0, 0], ["Pt", "4b", 0.5, 0.5, 0.5], ["Ga", "8c", 0.25, 0.25, 0.25]], "relaxed_in": "r²SCAN", "starting_structure": "a measured one from the Crystallography Open Database"}, "ground_state": {"method": "r²SCAN", "program": "our DFT code", "energy_above_hull_meV_per_atom": 14, "magnetic_order": "none"}, "run_times": {"this_property": ["Our DFT code, r²SCAN single point with Bader charges (4 atoms, 16×16×16 k-mesh): 11 s on 4 vCPUs (AMD EPYC)."]}}